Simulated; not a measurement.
{"formula": "CaC8O4F4·4H2O", "space_group": "P2_1/m", "property": "Bader charges", "method": {"name": "r²SCAN+rVV10, with Bader's analysis of the density", "program": "our DFT code", "known_error": "In our tests on over 100 crystals, our DFT code's and VASP's mean charges of an element differed by 0.01 e in the median, and by about 0.3 e at most, in perchlorates, where our DFT code's match a calculation with all the electrons."}, "notes": ["Sites are numbered by element in the order of the structure's list, and are given only where an element's atoms differ by 0.05 e or more.", "A Bader charge is not an oxidation state: in a salt it's usually smaller, and in an alloy it also counts how the atoms share the space.", "Our own script averages the atoms' charges, and gives any maximum of the density on a bond between two like atoms of a non-metal or metalloid to those atoms.", "The remaining notes are on the crystal's structure and ground state.", "The gap in r²SCAN+rVV10 is typically 20 to 30% too narrow, by our tests."], "structure": {"cell": {"a": 3.582, "b": 22.436, "c": 6.624, "beta": 93.19}, "sites": [["Ca", "2e", 0.0755, 0.25, 0.4283], ["H", "4f", 0.0169, 0.2158, 0.8552], ["H", "4f", 0.3904, 0.6654, 0.3168], ["H", "4f", 0.4584, 0.6457, 0.542], ["H", "4f", 0.4229, 0.7154, 0.9065], ["C", "4f", 0.0345, 0.5617, 0.9615], ["C", "4f", 0.0721, 0.6273, 0.9193], ["C", "4f", 0.0792, 0.0409, 0.8538], ["C", "4f", 0.115, 0.5195, 0.8163], ["O", "2e", 0.1304, 0.25, 0.7909], ["O", "2e", 0.5503, 0.25, 0.1833], ["O", "4f", 0.0749, 0.1471, 0.2415], ["O", "4f", 0.2593, 0.6576, 0.0514], ["O", "4f", 0.4175, 0.6802, 0.4557], ["F", "4f", 0.1684, 0.0793, 0.71], ["F", "4f", 0.2439, 0.5366, 0.64]], "relaxed_in": "r²SCAN+rVV10", "starting_structure": "a measured one from the Crystallography Open Database"}, "values": {"mean_charges_e": {"Ca": 1.68, "H": 0.63, "C": 0.76, "O": -1.27, "F": -0.67}, "charges_of_unlike_sites_e": {"C1": 0.05, "C2": 1.8, "C3": 0.59, "C4": 0.61, "O1": -1.25, "O2": -1.3, "O3": -1.27, "O4": -1.27, "O5": -1.25}, "mean_basin_volumes_Å3": {"Ca": 11.4, "H": 1.8, "C": 7.3, "O": 15.1, "F": 15.2}}, "ground_state": {"method": "r²SCAN+rVV10", "program": "our DFT code", "energy_above_hull_meV_per_atom": 215, "magnetic_order": "none"}, "notes_on_the_results": {"notes": ["The remaining notes are on the crystal's structure and ground state.", "Its volume ends 7% smaller than in the measured structure from which it began. The calculation leaves out thermal and zero-point expansion."]}, "run_times": {"this_property": ["Our DFT code, r²SCAN+rVV10 single point with Bader charges (58 atoms, 72 k-points): 41 s on 16 vCPUs (AMD EPYC)."]}}